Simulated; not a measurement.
{"formula": "CrIr5", "space_group": "Cmmm", "property": "magnetic moments under pressure", "method": {"name": "r²SCAN, from cells of slightly less and more volume with the shape and atoms relaxed, at 0 K", "program": "dft", "known_error": "In our tests of r²SCAN on three strongly magnetic metals, the net moment's fall with pressure was within 12% of the measured one in two of them, but three times too small in YFe₂, and in 29 crystals whose d ln m/d ln V was 1 or more, another meta-GGA found no magnetic order in half, and typically differed by a factor of two in the rest."}, "notes": ["The values leave out spin–orbit coupling.", "The remaining notes are on the crystal's structure and ground state.", "r²SCAN puts the magnetic metals Cr, Fe and Co too low in energy beside many of their compounds, so one that has been made can seem unstable, most of all where that element is among its competing phases.", "r²SCAN can give a metal moments that are too large, or that the real one lacks, and can choose the wrong order."], "structure": {"cell": {"a": 3.816, "b": 11.463, "c": 3.821}, "sites": [["Cr", "2a", 0, 0, 0], ["Ir", "2c", 0.5, 0, 0.5], ["Ir", "4i", 0, 0.3367, 0], ["Ir", "4j", 0, 0.1656, 0.5]], "relaxed_in": "r²SCAN", "starting_structure": "a calculated one from the Alexandria database"}, "values": {"log_moment_slope_with_log_volume": 3.03, "hydrostatic_bulk_modulus_GPa": 325}, "ground_state": {"method": "r²SCAN", "program": "dft", "energy_above_hull_meV_per_atom": 22, "magnetic_order": "ferromagnetic"}, "notes_on_the_results": {"notes": ["With 2% less and more volume (steps of 0.02 in ln V), and the shape and atoms relaxed, in the same magnetic order, the pressure changes by +6.85 and −6.16 GPa, which is a bulk modulus of 325 GPa. Each 1% of volume changes a by 0.32%, b by 0.35% and c by 0.33%.", "The integral of the spin density's size, which is 0.63 μB per atom, changes by −6.11% when squeezed and by +6.02% when stretched, so d ln m/d ln V is 3.03. The net moment changes by −0.017 and +0.019 μB per formula unit."]}, "run_times": {"this_property": ["r²SCAN relaxation in a fixed cell, 6 runs (6 atoms, 972 k-points, spin-polarised): from 17 s to 22 s (both of those: 3 steps) on 16 vCPUs (AMD EPYC), summing to 1.9 min."]}}